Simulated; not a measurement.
{"title": "Selective deposition: binding and first reactions of MoOCl₄ [tetrachlorooxomolybdenum] on amorphous MoO₃ with 4.1 OH per nm² (a model of molybdenum's native oxide)", "notation": "A star marks what is bound to the surface.", "series": [{"series": "Selective deposition: MoOCl₄ [tetrachlorooxomolybdenum] on each surface", "what_changes": "the surface"}, {"series": "Selective deposition: each precursor on amorphous MoO₃ with 4.1 OH per nm² (a model of molybdenum's native oxide)", "what_changes": "the precursor"}], "method": {"slab": "The slab is a free film of fixed area, which a learned potential quenched from the melt, gave three split water molecules on top, and annealed. r²SCAN+rVV10 then relaxed it, and found no lower form in three anneals of 2 ps from 600 K. Its lower part is held, and its back is bare. For this record DFT relaxed all but the 43 held atoms of the slab's 105 (Mo₂₄H₆O₇₅), in a periodic cell of 13.00 by 13.00 Å at 120° (1.46 nm²) that is 32.5 Å high.", "dft": "Plane-wave PAW DFT, with a cutoff of 540 eV (around which the plane waves fade out), the Γ point alone, Gaussian smearing of 0.01 eV and a dipole correction. Each gas is one molecule in a box, at the same cutoff. Structures were converged on r²SCAN+rVV10's own forces, to 0.03 eV/Å unless a doubt says otherwise, by our optimiser, in which a learned potential only chooses the next point. Each energy is then a single point with a search for lower electronic states, magnetic ones included. The values in HSE06-D3(BJ), optB88-vdW, rev-vdW-DF2 and ωB97M-V are such single points on r²SCAN+rVV10's structures, and not those methods' own minima or saddles.", "search_for_poses": "Poses of the whole molecule were proposed by the learned potential PET-MAD-S 1.6.0 and another learned potential, from 208 starts and by brief heating. DFT relaxed 6 of the lowest. The bound state is the lowest that stayed whole, of those and of the reactions' own starts, and a lower one may exist.", "search_for_reactions": "The sorts of reaction were chosen by rule, from the molecule's groups and the face's sites. Each was searched with the potential PET-MAD (PET-MAD-S 1.6, learned from r²SCAN without spin), with D3(BJ) added, from many docked starts at a few sites of each kind and from the lowest poses, by climbing from half-made bonds and by driving them. A second search with a learned potential proposed further paths. DFT followed the likeliest paths of the likeliest sorts, going by their tops and by how firmly their products are held. A product is its own path's, where one was joined, and a lower one may lie at another site. No barrier was searched for between the gas, the bound state and a path's own start. A lower path, or another reaction altogether, may exist.", "warnings": "The optimiser's points go through the program's interface for dynamics, which can warn of a trajectory's energy whenever the search jumps to an unrelated structure. A real change of electronic state at a given structure shows against its single point, and is then listed as a doubt.", "states": "All of these are r²SCAN+rVV10's, unless a key names another method. An atom's number is its place in the cell, and a bonded neighbour is any atom within about 1.3 times the sum of the covalent radii, which at a saddle can be a mere contact. Energies count from the surface before the step, with any arriving gas far away. An imaginary wavenumber is from DFT's curvature along a direction that the optimiser's model gave, so its size is a lower limit. A slab's gap and edges are those of the whole thin slab at its k-points, surface states and underside included, so they aren't the material's own. Where a molecule has no bound empty level, its LUMO is a state of its box. The dipole is the whole cell's, and is positive where its positive end is on top. Positions are those of the molecule and the atoms that hold it, with the vacuum along +z."}, "known_errors": ["This method's transition states missed our check against measurements: r²SCAN+rVV10 put 18 of 19, mostly of small molecules on silicon and metals, lower against the gas than experiments do, and was off by 0.38 eV on average (76% of their mean size, or 3.7 decades in a rate at 250 °C), and rev-vdW-DF2 by 0.30 eV (59%). A second check judged r²SCAN+rVV10's mean errors by pass marks that we fixed beforehand. Its measurements are mostly of small molecules, and its desorptions mostly of weakly bound ones, near 200 K. The 55 free-energy barriers to desorption from metals were 22% off, mostly too high, which passes, but is no better than guessing one value for all (rev-vdW-DF2 was 30% off, mostly too low, and misses). Without Au and Ag r²SCAN+rVV10's error is 32%, which would miss. The 31 on bare oxides and graphite were 18% off, which passes (rev-vdW-DF2 was 29% off, and misses). The 20 prefactors of desorption were 1.5 decades off, mostly too high, which only just passes, but is no better than guessing one value for all. The 16 free-energy barriers to a first reaction on metals were 26% off, mostly too low, which misses (rev-vdW-DF2 was 26% off, mostly too low, and misses). The 14 free-energy barriers to a layer's decomposition on metals were 51% off, mostly too high, which misses, and is no better than guessing one value for all (rev-vdW-DF2 was 50% off, and misses). The worst was four times too high, in a perfect layer that left its fragments no free site, and 3 more layers gave no value. The 10 chances that a precursor reacts at a collision were 4.2 decades off, too high in 8, which misses, and is no better than guessing one value for all (rev-vdW-DF2 was 4.0 decades off, too high in 8, and misses). About half of those references are our estimates from the dose that saturates a face, whereas the calculation is for its best site. The 12 chances that H₂ or CH₄ reacts at a collision with a metal were 1.6 decades off, too high in 12, which passes (rev-vdW-DF2 was 1.0 decades off, too high in 10, and passes). The 43 full layers' densities were 27% off, which misses. On metals the outcome was right for 42 of 43 molecules that react on heating, and 18 of 27 that leave whole, which misses. Another 5 of its slowest cases hadn't ended. No rate was checked for a precursor of Mo, Ru or Hf, on a native oxide, or for any precursor on a layer.", "In r²SCAN+rVV10, 39 bound states moved by 0.02 eV on average (1% of the binding), and by 0.2 eV at most. The tops of 34 fastest reactions moved by 0.11 eV (11% of the barrier): four were lower by 0.1 to 0.5 eV, and three were higher, the worst by 0.8 and 1.2 eV. Once a slower reaction's top fell by 0.5 eV, which made it the fastest. Both searches share their potentials and their rules for sites, so they can miss the same path.", "Outside the rates, energies are electronic ones, extrapolated to no smearing, with no zero-point, thermal or entropy terms and no spin–orbit coupling. They hold for this slab and coverage, and the slab's size wasn't varied for this case.", "The face is one ideal slab, without steps, defects or impurities other than any that its description names, and it carries one such molecule in each cell.", "These are calculated steps on ideal slabs, and no forecast of whether or where a film grows, even where the methods agree. A rule that we built on such steps called 22 of 50 published cases of selective deposition rightly (44%), where always saying “no selectivity” gets 25."], "doubts": ["This is one patch of 1.5 nm² of one glass, whose sites differ from each other and from other patches'. It has a hollow about 5 Å deep. All of its Mo is Mo(VI), where a real native oxide has lower oxides and the metal beneath it, which can take or give electrons.", "Some of these results are doubtful; see the notes after them."], "binding": {"value": {"quantity": "adsorption energy, which is negative where it binds. With its sign turned it's the barrier to desorption, if none lies in the way of adsorption", "eV": {"r²SCAN+rVV10": -0.95, "HSE06-D3(BJ)": -0.98, "optB88-vdW": -0.98, "rev-vdW-DF2": -0.78, "ωB97M-V": -0.88}, "agreement": "The slab's 5 methods with dispersion agree on the sign, and span 0.20 eV, or 21% of r²SCAN+rVV10's value."}, "relaxed_poses_above_the_lowest_in_r²SCAN+rVV10_eV": "0.00, 0.05, 0.16, 0.27, 0.31, 0.39. These are the relaxations' own energies, before any search for a lower magnetic state.", "held_by": "1 bond between its Mo and the face's O and 1 hydrogen bond between its Cl and the face's H", "shortest_distances_Å": {"its Mo to the face's O": 2.36, "its Cl to the face's H": 2.2}, "its_most_stretched_bond": "Mo–Cl, by 5%", "states": {"the surface alone": {"bonded_neighbours_Å": {"O38": "Mo73 1.67", "H101": "O100 0.96"}, "bader_charges_e": {"O38": -0.72, "H101": 0.62}, "gap_eV": {"r²SCAN+rVV10": 2.29, "HSE06-D3(BJ)": 3.31}, "band_edges_from_the_vacuum_eV": {"r²SCAN+rVV10": {"highest_filled": -8.36, "lowest_empty": -6.07}, "HSE06-D3(BJ)": {"highest_filled": -9.15, "lowest_empty": -5.84}}, "dipole_e_Å": 0.27}, "the free molecule": {"bonded_neighbours_Å": {"Mo106": "O107 1.65, Cl111 2.29, Cl108 2.29, Cl110 2.29, Cl109 2.29", "Cl111": "Mo106 2.29"}, "bader_charges_e": {"Mo106": 2.39, "Cl111": -0.44}, "homo_lumo_gap_eV": {"r²SCAN+rVV10": 1.66, "HSE06-D3(BJ)": 2.49}}, "the bound molecule": {"bonded_neighbours_Å": {"O38": "Mo73 1.70, Mo106 2.36", "H101": "O100 0.98", "Mo106": "O107 1.65, O38 2.36, Cl108 2.27, Cl109 2.28, Cl110 2.30, Cl111 2.40", "Cl111": "Mo106 2.40"}, "bader_charges_e": {"O38": -0.87, "H101": 0.62, "Mo106": 2.45, "Cl111": -0.55, "sum over the atoms from the gas": 0.04}, "gap_eV": {"r²SCAN+rVV10": 1.82, "HSE06-D3(BJ)": 2.65}, "dipole_e_Å": 0.16}}, "vibrations": {"method": "r²SCAN+rVV10, harmonic, with imaginary wavenumbers written as negative", "moving_atoms": "Cl4MoO2", "zero_point_energy_less_the_reactants_eV": 0.02, "wavenumbers_per_cm": [1049, 889, 394, 394, 365, 315, 288, 285, 263, 250, 207, 174, 151, 135, 98, 74, 67, 64, 42, 32, 18]}, "positions_Å": "O38 4.81 9.23 17.39; Mo73 4.86 10.51 16.27; O100 9.15 9.28 17.32; H101 8.45 8.75 17.75; Mo106 5.07 8.03 19.40; O107 5.29 7.16 20.79; Cl108 3.23 9.26 19.94; Cl109 3.84 6.53 18.20; Cl110 6.45 9.82 19.85; Cl111 6.94 7.19 18.16"}, "notes_on_the_binding": ["HSE06-D3(BJ)'s values are less sure, since the program warned of the surface alone and the bound molecule (dispersion reference change)."], "reactions": [{"sort": "scission of its Mo–Cl bond", "equation": "MoOCl₄ → MoOCl₃* + Cl*", "outcome": "DFT joined no sound path from the reactants to the product. Nor did it find a saddle near the proposed top.", "doubts": ["Some of these results are doubtful; see the notes after them."], "values": [{"quantity": "barrier, from the bound molecule to the constrained top", "eV": {"r²SCAN+rVV10": 0.64, "HSE06-D3(BJ)": 0.79, "optB88-vdW": 0.66, "rev-vdW-DF2": 0.58, "ωB97M-V": 0.7}, "agreement": "The slab's 5 methods with dispersion span 0.21 eV, or 33% of r²SCAN+rVV10's value."}, {"quantity": "energy of the constrained top, from the reactants apart", "eV": {"r²SCAN+rVV10": -0.31, "HSE06-D3(BJ)": -0.19, "optB88-vdW": -0.32, "rev-vdW-DF2": -0.2, "ωB97M-V": -0.17}, "agreement": "The slab's 5 methods with dispersion agree on the sign, and span 0.15 eV, or 48% of r²SCAN+rVV10's value."}, {"quantity": "reaction energy with all the products on the surface, from the reactants apart", "eV": {"r²SCAN+rVV10": -1.01, "HSE06-D3(BJ)": -0.93, "optB88-vdW": -1.06, "rev-vdW-DF2": -0.85, "ωB97M-V": -0.85}, "agreement": "The slab's 5 methods with dispersion agree on the sign, and span 0.21 eV, or 21% of r²SCAN+rVV10's value."}], "notes": ["HSE06-D3(BJ)'s values are less sure, since the program warned of the surface before the step, the surface after the step and the constrained top (dispersion reference change)."], "states": [{"state": "the constrained top", "lengths_Å": {"Mo106–O3": 1.96, "Cl109–Mo13": 2.45, "Mo106–Cl109": 3.06, "O3–Mo13": 1.83}, "bonded_neighbours_Å": {"O3": "Mo13 1.83, Mo106 1.96", "Mo13": "O23 1.69, O3 1.83, O8 1.84, O35 1.99, O103 2.33, Cl109 2.45", "Mo106": "O107 1.66, O3 1.96, Cl110 2.23, Cl111 2.30, Cl108 2.31", "Cl109": "Mo13 2.45"}, "bader_charges_e": {"O3": -1.0, "Mo13": 2.77, "Mo106": 2.49, "Cl109": -0.57}, "gap_eV": {"r²SCAN+rVV10": 1.8, "HSE06-D3(BJ)": 2.68}, "dipole_e_Å": 0.41}, {"state": "the surface after the step", "is": "a minimum", "energy_eV": -1.01, "lengths_Å": {"Mo106–O3": 1.96, "Cl108–Mo13": 2.31, "Mo106–Cl108": 4.48, "O3–Mo13": 1.81}, "bonded_neighbours_Å": {"O3": "Mo13 1.81, Mo106 1.96", "Mo13": "O23 1.68, O3 1.81, O8 1.84, O35 2.09, O103 2.40, Cl108 2.31", "Mo106": "O107 1.65, O3 1.96, O14 2.42, Cl111 2.28, Cl109 2.29, Cl110 2.30", "Cl108": "Mo13 2.31"}, "bader_charges_e": {"O3": -0.99, "Mo13": 2.75, "Mo106": 2.53, "Cl108": -0.47, "sum over the atoms from the gas": 0.15}, "gap_eV": {"r²SCAN+rVV10": 2.08, "HSE06-D3(BJ)": 2.87}, "band_edges_from_the_vacuum_eV": {"r²SCAN+rVV10": {"highest_filled": -8.24, "lowest_empty": -6.17}, "HSE06-D3(BJ)": {"highest_filled": -8.84, "lowest_empty": -5.97}}, "dipole_e_Å": 0.27, "other_bonds_since_the_reactants": "O14–Mo106 formed"}], "positions_Å": {"the constrained top": "O3 10.81 5.37 18.63; O8 11.08 5.14 15.92; Mo13 9.83 4.74 17.21; O23 10.07 3.08 17.36; O35 8.19 4.57 16.10; O103 9.35 6.92 16.56; Mo106 10.55 5.55 20.56; O107 9.32 5.48 21.67; Cl108 10.24 7.78 20.05; Cl109 8.05 5.17 18.84; Cl110 12.42 5.93 21.70; Cl111 10.86 3.27 20.50", "the surface after the step": "O3 11.24 5.56 18.12; O8 10.67 4.81 15.60; Mo13 9.85 4.79 17.25; O14 11.68 8.13 17.13; O23 10.00 3.16 17.63; O35 8.06 4.61 16.19; O103 9.36 6.99 16.40; Mo106 12.72 6.67 18.75; O107 13.40 5.63 19.84; Cl108 8.38 5.55 18.87; Cl109 13.74 6.00 16.82; Cl110 11.12 7.68 20.06; Cl111 14.12 8.45 18.95"}, "notes_on_the_results": {"doubts": ["Its top is no saddle, but a structure on the way that stands in for one, so it's rough."]}}, {"sort": "exchange of its Cl with the face's O–H", "equation": "O–H* + MoOCl₄ → O–MoOCl₃* + HCl", "reacting_bonds": {"where_the_product's_search_began": "at an OH bonded to one Mo, with that group's own hydrogen, from a start that also touches an OH bonded to two Mo", "bonds_to_form": ["H105–Cl108", "Mo106–O8"], "bonds_to_break": ["O8–H105"], "pairs_that_the_search_drew_together": ["Mo106–O103"], "bonds_free_to_break_or_stay": ["Mo106–Cl108"]}, "outcome": "No path for this step was found, so the barrier is unknown. The search ended thus: “The search hadn't ended after 540 DFT calculations.” The product is the lowest that a separate search with the potential found, relaxed by DFT.", "values": [{"quantity": "reaction energy with the by-product in the gas, from the reactants apart", "eV": {"r²SCAN+rVV10": -0.13, "HSE06-D3(BJ)": -0.37, "optB88-vdW": -0.26, "rev-vdW-DF2": -0.04, "ωB97M-V": -0.23}, "agreement": "The slab's 5 methods with dispersion agree on the sign, and span 0.33 eV, or 254% of r²SCAN+rVV10's value."}], "notes": ["HSE06-D3(BJ)'s values are less sure, since the program warned of the surface before the step and the surface after the step (dispersion reference change)."], "states": [{"state": "the surface after the step", "is": "a minimum", "lengths_Å": {"Mo106–O8": 1.94, "Mo106–O103": 4.58}, "bonded_neighbours_Å": {"O8": "Mo13 1.86, Mo106 1.94", "O103": "H104 0.98, Mo17 1.98, Mo13 2.29", "Mo106": "O107 1.65, O8 1.94, O43 2.50, Cl110 2.27, Cl111 2.29, Cl109 2.32"}, "bader_charges_e": {"O8": -1.04, "O103": -1.2, "Mo106": 2.54}, "gap_eV": {"r²SCAN+rVV10": 1.83, "HSE06-D3(BJ)": 2.63}, "band_edges_from_the_vacuum_eV": {"r²SCAN+rVV10": {"highest_filled": -7.94, "lowest_empty": -6.11}, "HSE06-D3(BJ)": {"highest_filled": -8.51, "lowest_empty": -5.88}}, "dipole_e_Å": 0.15, "other_bonds_since_the_reactants": "O43–Mo106 formed"}]}, {"sort": "addition of the face's O–H to its oxo ligand", "equation": "O–H* + MoOCl₄ → O–MoCl₄(OH)*", "outcome": "DFT joined no sound path from the reactants to the product. Nor did it find a saddle near the proposed top.", "doubts": ["Some of these results are doubtful; see the notes after them."], "values": [{"quantity": "barrier, from the bound molecule to the constrained top", "eV": {"r²SCAN+rVV10": 1.23, "HSE06-D3(BJ)": 1.45, "optB88-vdW": 1.18, "rev-vdW-DF2": 1.15, "ωB97M-V": 1.63}, "agreement": "The slab's 5 methods with dispersion span 0.48 eV, or 39% of r²SCAN+rVV10's value."}, {"quantity": "energy of the constrained top, from the reactants apart", "eV": {"r²SCAN+rVV10": 0.28, "HSE06-D3(BJ)": 0.47, "optB88-vdW": 0.2, "rev-vdW-DF2": 0.37, "ωB97M-V": 0.76}, "agreement": "The slab's 5 methods with dispersion agree on the sign, and span 0.56 eV, or 200% of r²SCAN+rVV10's value."}, {"quantity": "reaction energy with all the products on the surface, from the reactants apart", "eV": {"r²SCAN+rVV10": -0.06, "HSE06-D3(BJ)": 0.04, "optB88-vdW": -0.16, "rev-vdW-DF2": 0.03, "ωB97M-V": 0.2}, "agreement": "The slab's 5 methods with dispersion disagree on the sign, and span 0.36 eV, about a value near zero."}], "notes": ["HSE06-D3(BJ)'s values are less sure, since the program warned of the surface before the step, the surface after the step and the constrained top (dispersion reference change)."], "states": [{"state": "the constrained top", "lengths_Å": {"H105–O107": 1.13, "Mo106–O3": 2.14, "O8–H105": 1.31}, "bonded_neighbours_Å": {"O3": "Mo13 1.76, Mo106 2.14", "O8": "Mo13 1.75", "H105": "O107 1.13", "Mo106": "O107 1.77, O3 2.14, Cl108 2.23, Cl110 2.29, Cl109 2.30, Cl111 2.32", "O107": "H105 1.13, Mo106 1.77"}, "bader_charges_e": {"O3": -0.95, "O8": -0.93, "H105": 0.65, "Mo106": 2.48, "O107": -0.88}, "gap_eV": {"r²SCAN+rVV10": 1.51, "HSE06-D3(BJ)": 2.34}, "dipole_e_Å": 0.46}, {"state": "the surface after the step", "is": "a minimum", "energy_eV": -0.06, "lengths_Å": {"H104–O107": 0.97, "Mo106–O100": 1.73, "O103–H104": 3.12, "H101–O103": 0.98, "O100–H101": 2.43}, "bonded_neighbours_Å": {"O100": "Mo106 1.73, Mo57 2.27", "H101": "O103 0.98", "O103": "H101 0.98, Mo13 2.10, Mo17 2.12", "H104": "O107 0.97", "Mo106": "O100 1.73, O107 1.92, Cl111 2.23, Cl110 2.27, Cl109 2.35, Cl108 2.71", "O107": "H104 0.97, Mo106 1.92"}, "bader_charges_e": {"O100": -0.87, "H101": 0.64, "O103": -1.22, "H104": 0.63, "Mo106": 2.52, "O107": -1.07, "sum over the atoms from the gas": -0.43}, "gap_eV": {"r²SCAN+rVV10": 2.13, "HSE06-D3(BJ)": 2.99}, "band_edges_from_the_vacuum_eV": {"r²SCAN+rVV10": {"highest_filled": -8.16, "lowest_empty": -6.03}, "HSE06-D3(BJ)": {"highest_filled": -8.8, "lowest_empty": -5.81}}, "dipole_e_Å": 0.39, "other_bonds_since_the_reactants": "O8–Mo17 and Mo17–Cl108 formed, and Mo17–O20 and Mo17–O100 parted"}], "notes_on_the_results": {"doubts": ["Its top is no saddle, but a structure on the way that stands in for one, so it's rough."]}}], "rates": {"about": "Rates are by transition-state theory, from each named method's energies on r²SCAN+rVV10's structures, with a value for each temperature. The spread is the range of the methods' logarithms. rev-vdW-DF2 and optB88-vdW are close kin, so their agreement shows little. Gases are ideal, with their translation, rigid rotation, symmetry number and spin. Calculated vibrations are r²SCAN+rVV10's harmonic ones, of the whole molecule and of the surface's light atoms that it engages. A small imaginary one counts as real, and any under 50 cm⁻¹ is raised to that. Estimated vibrations come from a rule of ours, which turns a gas's rigid motions into soft vibrations and is fitted to calculated ones, so their prefactors are only typical ones. On 919 calculated states, most of them outside that fit, it misses the free energy's thermal part by 12% on average (about 13-fold in a rate at 280 °C), and by far more with bulky ligands, so it's shifted to match a like calculated state where there is one. Every site is taken to cover 0.2 nm², to match the calculated one, to ignore its neighbours and to trap each molecule that strikes it while it's empty. Desorption follows from that by detailed balance. “At once” marks a constant over kT/h, about 10¹³ s⁻¹, where this theory fails and no spread is given. A reaction's rate is how fast an unreacted site is converted for good, if that were its only reaction. A product can fall back until its by-product leaves, or until a further step uses it up, which is assumed to take a second. Only the time that a site spends unreacted is counted, so a rate can exceed that step's. The rate includes the wait for a molecule, so it can't exceed the collisions, and methods that all reach that limit may still differ on the barrier. Tunnelling, other conformers and a weakly bound molecule's free gliding are left out, so the spread isn't the whole error. These are single steps on an ideal face, and not rates of growth.", "celsius": [150, 250, 350, 450], "gas_pressure_Pa": 10, "log10_collisions_with_a_site_per_second": [4.2, 4.2, 4.1, 4.1], "the_whole_molecule": {"vibrations": "calculated", "entropy_of_adsorption_J_per_mol_K_at_250_C_and_1_bar": -175, "desorption": {"log10_prefactor_per_second_at_250_C": 17.1, "arrhenius_activation_energy_eV_at_250_C": {"r²SCAN+rVV10": 0.84, "rev-vdW-DF2": 0.67, "optB88-vdW": 0.87, "HSE06-D3(BJ)": 0.87, "ωB97M-V": 0.76}, "log10_rate_constant_per_second": {"r²SCAN+rVV10": [7.1, 9.0, 10.3, 11.2], "rev-vdW-DF2": [9.1, 10.6, 11.6, 12.4], "optB88-vdW": [6.7, 8.7, 10.0, 11.0], "HSE06-D3(BJ)": [6.7, 8.7, 10.0, 10.9], "ωB97M-V": [7.9, 9.7, 10.9, 11.7], "spread": [2.4, 1.9, 1.6, 1.5]}}, "log10_share_of_sites_taken_if_it_did_not_react": {"r²SCAN+rVV10": [-2.8, -4.8, -6.2, -7.1], "rev-vdW-DF2": [-4.9, -6.5, -7.5, -8.3], "optB88-vdW": [-2.5, -4.6, -5.9, -6.9], "HSE06-D3(BJ)": [-2.5, -4.5, -5.9, -6.9], "ωB97M-V": [-3.7, -5.6, -6.8, -7.6], "spread": [2.4, 2.0, 1.6, 1.4]}}, "reactions": [{"equation": "MoOCl₄ → MoOCl₃* + Cl*", "note": "A constrained structure stands in for its transition state, so its rate is rough. By r²SCAN+rVV10 at 150 °C its product mostly falls back, so its rate rests on the assumed further step, and would be higher if that is quicker.", "vibrations": "calculated and estimated", "over_its_transition_state_from_the_bound_molecule": {"log10_prefactor_per_second_at_250_C": 12.5, "arrhenius_activation_energy_eV_at_250_C": {"r²SCAN+rVV10": 0.68, "rev-vdW-DF2": 0.63, "optB88-vdW": 0.7, "HSE06-D3(BJ)": 0.83, "ωB97M-V": 0.74}, "log10_rate_constant_per_second": {"r²SCAN+rVV10": [4.4, 5.9, 7.0, 7.7], "rev-vdW-DF2": [5.0, 6.4, 7.4, 8.1], "optB88-vdW": [4.2, 5.8, 6.8, 7.6], "HSE06-D3(BJ)": [2.6, 4.4, 5.7, 6.7], "ωB97M-V": [3.6, 5.3, 6.5, 7.3], "spread": [2.4, 2.0, 1.7, 1.4]}}, "log10_reverse_rate_constant_per_second": {"r²SCAN+rVV10": [4.2, 5.9, 7.1, 7.9], "rev-vdW-DF2": [4.8, 6.4, 7.5, 8.3], "optB88-vdW": [3.8, 5.6, 6.8, 7.7], "HSE06-D3(BJ)": [3.7, 5.5, 6.7, 7.6], "ωB97M-V": [4.5, 6.1, 7.3, 8.1], "spread": [1.1, 0.9, 0.8, 0.7]}, "log10_rate_of_first_reaching_its_product_per_site_per_second": {"r²SCAN+rVV10": [1.5, 1.1, 0.8, 0.7], "rev-vdW-DF2": [0.2, 0.0, -0.1, -0.1], "optB88-vdW": [1.7, 1.2, 0.9, 0.8], "HSE06-D3(BJ)": [0.1, -0.1, -0.1, -0.2], "ωB97M-V": [-0.1, -0.2, -0.3, -0.3], "spread": [1.8, 1.4, 1.2, 1.1]}, "log10_rate_per_site_per_second_if_it_were_the_only_reaction": {"r²SCAN+rVV10": [-2.7, -4.8, -6.3, -7.3], "rev-vdW-DF2": [-4.7, -6.4, -7.6, -8.4], "optB88-vdW": [-2.1, -4.4, -5.9, -6.9], "HSE06-D3(BJ)": [-3.6, -5.6, -6.9, -7.8], "ωB97M-V": [-4.6, -6.4, -7.5, -8.4], "spread": [2.6, 2.0, 1.7, 1.5]}}, {"equation": "O–H* + MoOCl₄ → O–MoOCl₃* + HCl", "note": "No path was found, so it has no rate."}, {"equation": "O–H* + MoOCl₄ → O–MoCl₄(OH)*", "note": "A constrained structure stands in for its transition state, so its rate is rough. By r²SCAN+rVV10 at 150 °C its product mostly falls back, so its rate rests on the assumed further step, and would be higher if that is quicker.", "vibrations": "calculated and estimated", "over_its_transition_state_from_the_bound_molecule": {"log10_prefactor_per_second_at_250_C": 12.5, "log10_rate_constant_per_second": {"r²SCAN+rVV10": [-2.0, 0.8, 2.7, 4.0], "rev-vdW-DF2": [-1.1, 1.5, 3.3, 4.5], "optB88-vdW": [-1.5, 1.2, 3.0, 4.3], "HSE06-D3(BJ)": [-4.6, -1.4, 0.9, 2.5], "ωB97M-V": [-6.8, -3.1, -0.6, 1.2], "spread": [5.7, 4.6, 3.9, 3.3]}}, "log10_rate_per_site_per_second_if_it_were_the_only_reaction": {"r²SCAN+rVV10": [-14.0, -14.0, -13.9, -13.9], "rev-vdW-DF2": [-15.1, -14.8, -14.6, -14.5], "optB88-vdW": [-12.8, -13.0, -13.1, -13.2], "HSE06-D3(BJ)": [-15.2, -14.9, -14.7, -14.6], "ωB97M-V": [-17.1, -16.5, -16.0, -15.7], "spread": [4.3, 3.5, 2.9, 2.5]}}]}, "notes_on_the_results": {"doubts": ["D3's coefficients for Mo switch near these structures, by a step of about 0.18 eV for each such atom, so HSE06-D3(BJ)'s values are less sure."]}, "run_times": ["placing of the adsorbate's starts, by geometry alone: 3 s on 4 vCPUs (Intel Xeon).", "relaxations with a learned potential, and not DFT, 2 runs (111 atoms): 1 to 33 s each on one shared H100.", "anneals by molecular dynamics, and relaxations with a learned potential, and not DFT, 4 runs (109 to 111 atoms): 13 to 74 s each on one shared H100.", "search for poses with the learned potential PET-MAD-S 1.6.0 and D3 (111 atoms): 878 s on 16 vCPUs (Intel Xeon).", "r²SCAN+rVV10 relaxation, with the learned potential PET-MAD choosing the steps, 16 runs (105 to 111 atoms): 101 to 902 s each on 16 vCPUs (AMD EPYC, Intel Xeon).", "r²SCAN+rVV10 single point, with a search for lower electronic states, 14 runs (105 to 111 atoms): 160 to 523 s each on 16 vCPUs (AMD EPYC, Intel Xeon).", "r²SCAN+rVV10 relaxation of a molecule in the DFT code, with the learned potential PET-MAD choosing the steps, 2 runs (2 to 6 atoms): 19 to 39 s each on 8 vCPUs (AMD EPYC, Intel Xeon).", "r²SCAN+rVV10 single point of a molecule in the DFT code, with a search for lower electronic states, 2 runs (2 to 6 atoms): 23 to 37 s each on 8 vCPUs (AMD EPYC).", "search for the step's paths with the learned potential PET-MAD and D3(BJ), 3 runs (111 atoms): 3,456 to 3,981 s each on 32 vCPUs (AMD EPYC, Intel Xeon).", "first guesses at the step's saddles with the learned potential PET-MAD and D3(BJ), 3 runs (111 atoms): 264 to 392 s each on 16 vCPUs (AMD EPYC, Intel Xeon).", "searches for saddles and their ends with a learned potential, and not DFT, 9 runs (111 atoms): 27 to 273 s each on one shared H100.", "turning groups about their bonds, with no energies, 3 runs: 2 to 3 s each on 4 vCPUs (Intel Xeon).", "checks of the proposed structures with the learned potential PET-MAD and D3(BJ), 3 runs (111 atoms): 256 to 576 s each on 8 vCPUs (AMD EPYC, Intel Xeon).", "r²SCAN+rVV10 search for saddles and their ends in the DFT code, with the learned potential PET-MAD choosing the steps, 3 runs (111 atoms): 3,986 to 5,896 s each on 32 vCPUs (AMD EPYC, Intel Xeon).", "search for the lowest product with the learned potential PET-MAD and D3(BJ), 3 runs (111 atoms): 395 to 538 s each on 16 vCPUs (Intel Xeon).", "r²SCAN+rVV10 search near a path's top in the DFT code, with the learned potential PET-MAD choosing the steps, 3 runs (111 atoms): 263 to 1,707 s each on 16 vCPUs (AMD EPYC, Intel Xeon).", "rev-vdW-DF2 single point, with a search for lower electronic states, 8 runs (105 to 111 atoms): 51 to 266 s each on 16 vCPUs (AMD EPYC, Intel Xeon).", "optB88-vdW single point, with a search for lower electronic states, 8 runs (105 to 111 atoms): 47 to 205 s each on 16 vCPUs (AMD EPYC, Intel Xeon).", "HSE06-D3(BJ) single point, with a search for lower electronic states, 7 runs (109 to 111 atoms): 424 to 714 s each on 16 vCPUs (AMD EPYC, Intel Xeon).", "ωB97M-V single point, with a search for lower electronic states, 8 runs (105 to 111 atoms): 1,442 to 4,333 s each on 16 vCPUs (AMD EPYC, Intel Xeon).", "rev-vdW-DF2 single point of a molecule in the DFT code, with a search for lower electronic states, 2 runs (2 to 6 atoms): 11 to 56 s each on 8 vCPUs (AMD EPYC, Intel Xeon).", "optB88-vdW single point of a molecule in the DFT code, with a search for lower electronic states, 2 runs (2 to 6 atoms): 11 to 19 s each on 8 vCPUs (AMD EPYC).", "HSE06-D3(BJ) single point of a molecule in the DFT code, with a search for lower electronic states, 2 runs (2 to 6 atoms): 11 to 29 s each on 8 vCPUs (AMD EPYC).", "ωB97M-V single point of a molecule in the DFT code, with a search for lower electronic states, 2 runs (2 to 6 atoms): 28 to 63 s each on 8 vCPUs (AMD EPYC).", "HSE06-D3(BJ) single point, with a search for lower electronic states (105 atoms): 25 s on one H100.", "r²SCAN+rVV10 force constants by finite differences in the DFT code, 6 runs (105 to 111 atoms): 129 to 1,233 s each on 16 vCPUs (AMD EPYC, Intel Xeon).", "r²SCAN+rVV10 force constants by finite differences in the DFT code, 2 runs (2 to 6 atoms): 127 to 155 s each on 8 vCPUs (AMD EPYC, Intel Xeon)."]}